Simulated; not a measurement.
{"formula": "Rb2KHoF6", "space_group": "P2_1/c", "property": "orbital make-up of the electronic states", "method": {"name": "r²SCAN, with Löwdin's projections of the states", "program": "our DFT code", "known_error": "In our tests on 61 crystals, our DFT code and VASP agreed within 0.05 eV on a centre and 1 point on a share nine times in ten, but another choice of orbitals often changes a share by 10 to 60% of itself, and typically moves a centre by 0.1 eV, or by 0.3 for an early metal's d and 0.7 for a metal's p."}, "notes": ["Our DFT code projects the states on free atoms' orbitals, made orthogonal by Löwdin's method, and our own script averages over energy, so counts and shares are approximate.", "A shell's centre is the mean energy of the middle 80% of its filled states, over all its element's atoms, and its marks are the means around their 10% and 90% points. Its count includes its share of the bonds, so a formally empty shell has one too.", "What a shell has below the lowest energy that is counted, as in the 2s bands of N, O and F, is left out, so its count can be short.", "Energies are from the valence-band top, and states are counted down to −12 eV, or −17 for Rb 4p and K 3p. A shell may have gaps between its marks, so its centre is a mean and needn't be a level. Weight in a distant band can pull a mark far out, and the centre too.", "The shares of the highest filled and the lowest empty state are means over any states that are degenerate with them. Those within 0.3 eV can differ, since a flatter band nearby can outweigh that state.", "The d shell of Ho is wide enough to take in part of the neighbours' states, so its weight in the filled states can be too high.", "These states are calculated without spin–orbit coupling, which would split Rb 4p.", "The remaining notes are on the crystal's structure and ground state.", "Ho is calculated as trivalent, with its 4f electrons held in the core, so their moment and levels are left out. Its PAW file is pslibrary's, regenerated with an added f projector that was set by agreement with VASP.", "The gap in r²SCAN is usually too narrow, but the 4f levels that are left out, above all Pr's and Tb's, can really lie inside a wide gap, and make the real one narrower still."], "caution": "Some of these results are doubtful; see the notes after them.", "structure": {"cell": {"a": 6.458, "b": 6.621, "c": 11.185, "beta": 124.97}, "sites": [["Rb", "4e", 0.2357, 0.0447, 0.7485], ["K", "2a", 0, 0, 0], ["Ho", "2d", 0.5, 0, 0.5], ["F", "4e", 0.1911, 0.1859, 0.4591], ["F", "4e", 0.2656, 0.7356, 0.4471], ["F", "4e", 0.3628, 0.0358, 0.2743]], "relaxed_in": "r²SCAN", "starting_structure": "a calculated one from the Open Quantum Materials Database"}, "values": {"filled_shells": {"Rb 4p": {"electrons_per_atom": 6.0, "centre_eV": -6.73, "lower_mark_eV": -6.8, "upper_mark_eV": -6.7}, "K 3p": {"electrons_per_atom": 6.0, "centre_eV": -8.9, "lower_mark_eV": -8.9, "upper_mark_eV": -8.9}, "Ho 5d": {"electrons_per_atom": 1.1, "centre_eV": -1.17, "lower_mark_eV": -2.1, "upper_mark_eV": -0.9}, "F 2p": {"electrons_per_atom": 5.7, "centre_eV": -0.55, "lower_mark_eV": -1.3, "upper_mark_eV": -0.1}}, "shares_within_0.3_eV_of_the_valence_band_top_percent": {"F 2p": 98, "the rest": 2}, "shares_within_0.3_eV_of_the_conduction_band_bottom_percent": {"F 2p": 1, "the rest": 99}, "shares_of_the_highest_filled_state_percent": {"F 2p": 98, "the rest": 2}, "shares_of_the_lowest_empty_state_percent": {"the rest": 100}}, "ground_state": {"method": "r²SCAN", "program": "our DFT code", "energy_above_hull_meV_per_atom": 0, "magnetic_order_without_4f_moments": "none"}, "notes_on_the_results": {"notes": ["The highest energy at which Rb 4p holds most of the states is −6.61 eV, and the next band begins 5.05 eV above that. The highest energy at which K 3p holds most of the states is −8.86 eV, and the next band begins 2.00 eV above that.", "The rest of the states lies in shells that aren't named, such as most elements' outer s, or in no orbital, as between the atoms. At the conduction-band bottom it is so large that the named shells are a poor description. Most metals' empty p shells aren't projected on, so their neighbours' counts and shares take in part of that weight."]}, "run_times": {"this_property": ["Our DFT code, r²SCAN single point with density of states (20 atoms, 48 k-points, 486-point k-mesh for the density of states): 45 s on 16 vCPUs (AMD EPYC)."]}}